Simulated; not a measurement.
{"formula": "Ca6Ga2Al", "space_group": "Immm", "property": "plasma frequency and Fermi velocity", "method": {"name": "r²SCAN", "program": "The DFT code and BoltzTraP2 26.3.1", "known_error": "In our tests on 28 metals, its plasma frequencies missed the measured ones by 13% in the median and were mostly too high, most of all in the magnets Fe and FeSn, at 1.7 and 2.6 times the measured."}, "notes": ["BoltzTraP2 interpolated the bands from 1166 irreducible k-points. The sums over the Fermi surface are at 300 K, without spin–orbit coupling. The plasma frequency is Drude's, unscreened. All electrons are taken to have one mean free path λ, which isn't calculated. Correlations that make electrons heavier are left out.", "These are the figures of the magnetic order that is given, and can change much with that order."], "caution": "The crystal's structure or ground state is in some doubt; see the notes after the results.", "values": {"plasma_frequency_eV": 2.09, "rms_fermi_velocity_1e5_m_per_s": 2.63, "resistivity_times_mean_free_path_1e-16_ohm_m2": 34.9, "lowest_plasma_frequency_eV": 1.73, "highest_plasma_frequency_eV": 2.66, "resistivity_times_mean_free_path_along_best_axis_1e-16_ohm_m2": 28.6, "resistivity_times_mean_free_path_along_worst_axis_1e-16_ohm_m2": 40.2, "spin_polarisation_of_current_percent": -4}, "structure": {"cell": {"a": 9.982, "b": 10.077, "c": 11.087}, "sites": [["Ca", "8l", 0, 0.3124, 0.2517], ["Ca", "8m", 0.1842, 0, 0.1624], ["Ca", "8n", 0.2808, 0.321, 0], ["Ga", "4g", 0, 0.1903, 0], ["Ga", "4i", 0, 0, 0.3846], ["Al", "2b", 0, 0.5, 0.5], ["Al", "2d", 0.5, 0, 0.5]], "relaxed_in": "r²SCAN", "starting_structure": "a calculated one from the Alexandria database"}, "ground_state": {"method": "r²SCAN", "program": "dft", "energy_above_hull_meV_per_atom": 44, "magnetic_order": "ferromagnetic", "kind_of_order_is_decided_in_this_method": false}, "notes_on_the_results": {"notes": ["The plasma frequency is 2.66 eV along b, 1.73 along c and 1.73 along a, with a root mean square of 2.09.", "The resistivity times λ is 28.6 × 10⁻¹⁶ Ω m² along b, 38.3 along c and 40.2 along a, with a harmonic mean of 34.9.", "The mean plasma frequency is 1.45 eV for the majority spin and 1.51 eV for the minority spin, which add in squares. In these sums the two spins have 0.49 and 0.26 states per eV and atom, with root-mean-square velocities of 2.25 and 3.23 × 10⁵ m/s. With one relaxation time, the current's spin polarisation is 4%, in favour of the minority spin.", "The remaining notes are on the crystal's structure and ground state.", "The magnetic order is undecided, since no order with opposed spins was tried. DFT often gives a metal weak moments that the real one lacks, so this one's may not be real."]}, "run_times": {"this_property": ["r²SCAN single point with band energies, 10 runs (18 atoms, 192 k-points, spin-polarised): from 54 s (bands at 27 k-points) to 3.7 min (bands at 320 k-points) on 16 vCPUs (AMD EPYC), summing to 24 min.", "BoltzTraP2, band interpolation and Boltzmann transport, 5 runs (18 atoms): from 4 s (19 bands, 27 irreducible k-points) to 14 s (20 bands, 1,166 irreducible k-points) on 4 vCPUs (AMD EPYC), summing to 32 s.", "Together these used 6.6 vCPU-hours."]}}